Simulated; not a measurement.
{"formula": "ZrPdAl2", "space_group": "Cmcm", "property": "electric field gradients and quadrupole couplings", "method": {"name": "r²SCAN", "program": "our DFT code", "known_error": "In our tests on 74 crystals, 83 quadrupole couplings of various elements lay typically 10% from the measured ones, and within 25% four times in five, though small ones can be far off."}, "notes": ["The gradients are for atoms at rest. Vzz is the tensor's principal value of largest size. A coupling is the size of eQVzz/h, for the isotope's tabulated quadrupole moment Q (Stone, IAEA, INDC(NDS)-0833, 2021).", "The gradient at Pd is what is left of large parts that cancel. In our repeats of gradients over 0.3 × 10²¹ V/m² that passed our other checks, our DFT code's and VASP's sizes differed by over a quarter at 3 of 36 sites of Pd and 12 of 55 of Pt."], "caution": "Some of these results are doubtful; see the notes after them.", "structure": {"cell": {"a": 4.23, "b": 9.914, "c": 6.502}, "sites": [["Zr", "4c", 0, 0.0727, 0.25], ["Pd", "4c", 0, 0.7927, 0.25], ["Al", "8f", 0, 0.3682, 0.0487]], "relaxed_in": "r²SCAN", "starting_structure": "a calculated one from the Alexandria database"}, "values": {"sites": {"Zr": {"Vzz_1e21_V_per_m2": -3.58, "asymmetry": 0.46, "isotope": "91Zr", "quadrupole_coupling_size_MHz": 15.2, "highest_NQR_line_MHz": 4.4}, "Pd": {"Vzz_1e21_V_per_m2": 6.51, "asymmetry": 0.33, "isotope": "105Pd", "quadrupole_coupling_size_MHz": 104, "highest_NQR_line_MHz": 30.5}, "Al": {"Vzz_1e21_V_per_m2": 1.21, "asymmetry": 0.13, "Vzz_axis": "along b", "isotope": "27Al", "quadrupole_coupling_size_MHz": 4.28, "highest_NQR_line_MHz": 1.28}}}, "ground_state": {"method": "r²SCAN", "program": "our DFT code", "energy_above_hull_meV_per_atom": 35, "magnetic_order": "none"}, "notes_on_the_results": {"notes": ["Among the atoms of Al, Vzz lies along 2 different directions.", "By Löwdin's projections, Al's p orbital along the axis of Vzz holds 0.75 electrons, and the two across it 0.84 each on average. These counts move charge from anions to cations, so they compare only between sites with like neighbours, and to about 0.03 electron. In our tests an imbalance of under 0.2 electron followed the gradient poorly.", "At Zr and Pd, a coarser mesh of k-points may change the gradient by up to a quarter, or by 0.04 × 10²¹ V/m² where it is small."]}, "run_times": {"this_property": ["Our DFT code, r²SCAN single point with electric field gradients, 2 runs (8 atoms): 8 s (1,350 k-points) and 12 s (3,000 k-points) on 16 vCPUs (AMD EPYC).", "Our DFT code, r²SCAN single point (8 atoms, 648 k-points): 18 s on 4 vCPUs (AMD EPYC).", "Together these used 6.5 vCPU-minutes."]}}